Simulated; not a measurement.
{"formula": "LiSbOS", "space_group": "Pca2_1", "property": "Mössbauer parameters", "of": {"nucleus": "121Sb"}, "method": {"name": "r²SCAN+rVV10", "program": "dft", "known_error": "In our tests its isomer shifts missed 16 measured ones by 0.5 mm/s on average, and its quadrupole couplings missed 83 measured ones of various elements, three of them Sb's, by 10% in the median."}, "notes": ["The parameters are for atoms at rest. Velocities are for the γ ray of 37.13 keV. The coupling is eQVzz, for the ground level's tabulated quadrupole moment Q of −543 mb (Stone, IAEA, INDC(NDS)-0833, 2021).", "The isomer shift is against InSb, from the density at the nucleus by a straight line that is fitted to the measured shifts of 16 sites. In our tests that line put InSb itself at +0.47 mm/s, and not at zero. How well it ranks similar crystals hasn't been tested.", "Spin–orbit coupling is left out, which can move the gradients at and beside Sb. In our tests it moved some heavy elements' by next to nothing, and Bi's in Bi₂Se₃ by over half.", "The remaining notes are on the crystal's structure and ground state.", "The gap in r²SCAN+rVV10 is typically 20 to 30% too narrow, by our tests."], "structure": {"cell": {"a": 5.817, "b": 9.221, "c": 5.526}, "sites": [["Li", "4a", 0.1295, 0.041, 0], ["Sb", "4a", 0.0023, 0.7041, 0.1203], ["O", "4a", 0.0754, 0.0945, 0.6556], ["S", "4a", 0.073, 0.7163, 0.6642]], "relaxed_in": "r²SCAN+rVV10", "starting_structure": "a calculated one from the Open Quantum Materials Database"}, "values": {"sites": {"Sb": {"isomer_shift_mm_per_s": -3.69, "quadrupole_coupling_mm_per_s": 14.88, "Vzz_1e21_V_per_m2": -33.9, "asymmetry": 0.42, "Vzz_axis": "at 33° to its shortest bond (to O)"}}}, "ground_state": {"method": "r²SCAN+rVV10", "program": "dft", "energy_above_hull_meV_per_atom": 38, "magnetic_order": "none"}, "notes_on_the_results": {"notes": ["By Löwdin's projections, Sb's valence shell holds 1.74 s and 2.28 p electrons, of which the p orbital along the axis of Vzz holds 0.88 electrons, and the two across it 0.70 each on average. These counts move charge from anions to cations, so they compare only between sites with like neighbours, and to about 0.03 electron. In our tests an imbalance of under 0.2 electron followed the gradient poorly. In a few test crystals an s electron was worth about −19 mm/s of shift, and a p electron +1."]}, "run_times": {"this_property": ["r²SCAN+rVV10 single point with electric field gradients (16 atoms, 120 k-points): 42 s on 4 vCPUs (Intel Xeon).", "r²SCAN+rVV10 single point (16 atoms, 120 k-points): 57 s on 4 vCPUs (Intel Xeon).", "Together these used 6.6 vCPU-minutes."]}}